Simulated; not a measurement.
{"formula": "InF3", "space_group": "Cmcm", "property": "refractive index and optical absorption", "method": {"name": "r²SCAN by independent particles, moved to HSE06's gap, without excitons, local fields, phonons or spin–orbit coupling", "program": "dft", "known_error": "In our tests on 54 crystals with direct gaps over 1.2 eV, it missed the refractive index measured below the gap by 3% on average, while Abbe numbers were about a quarter too high, and absorption near the edge was often only half the measured."}, "notes": ["The onsets rest on HSE06's gap, which is too narrow in such halides, and leave out excitons, which lower a real edge and so take back part of that error. In our tests on five, that gap lay from 1.5 eV under the measured edge of absorption to 0.3 above it.", "The remaining notes are on the crystal's structure and ground state.", "The gap of a halide in r²SCAN is typically 25 to 35% too narrow, by our tests."], "structure": {"cell": {"a": 7.946, "b": 13.572, "c": 7.974}, "sites": [["In", "4a", 0, 0, 0], ["In", "8d", 0.25, 0.25, 0], ["F", "4c", 0, 0.0436, 0.25], ["F", "8f", 0, 0.2808, 0.0536], ["F", "8g", 0.208, 0.7157, 0.25], ["F", "16h", 0.1831, 0.105, 0.5492]], "relaxed_in": "r²SCAN", "starting_structure": "a guess, made by putting other elements into another crystal's structure, and relaxing or resizing it with learned potentials"}, "values": {"refractive_index_at_long_wavelengths": 1.4, "electronic_permittivity": 1.95, "refractive_index_at_589_nm": 1.4, "birefringence_at_long_wavelengths": 0.0, "birefringence_at_589_nm": 0.001, "abbe_number": 72, "onset_of_direct_absorption_at_1_per_μm_eV": 6.9, "onset_above_band_gap_eV": 0.43, "onset_of_direct_absorption_at_10_per_μm_eV": 7.3, "direct_absorption_at_589_nm_per_μm": 0, "efficiency_of_an_ideal_solar_cell_0.5_μm_thick_by_direct_absorption_percent": 0.0}, "measured": ["Measured on InF3 (R-3c): refractive index 1.453 (at 589 nm).", "Measured on InF3 (R-3c): refractive index 1.453 (at 589 nm, only one index listed)."], "ground_state": {"method": "r²SCAN", "program": "dft", "energy_above_hull_meV_per_atom": 12, "magnetic_order": "none"}, "notes_on_the_results": {"notes": ["Every transition is moved up by 1.24 eV, which makes the least direct gap 6.47 eV, as in HSE06. That is also its band gap.", "The transition across r²SCAN's least direct gap, at Γ, is forbidden or nearly so: its Kane energy 2|p|²/m is under 0.01 eV. The first transition at that point whose mean Kane energy is 1 eV or more lies 0.42 eV higher.", "Direct absorption that is under 1 per μm, but can still matter in a thick piece, begins at the least direct gap of 6.47 eV.", "The polarisations' onsets lie close together: their spread, from where one reaches 1 per μm to where all do, is 0.08 eV.", "Up to 13 eV, the mean ε₂, smoothed by 0.1 eV, has peaks of 0.72 at 8.0 eV and 1.3 at 9.9 eV.", "The remaining notes are on the crystal's structure and ground state.", "The crystal lies 12 meV per atom above another structure of this formula, a measured one (COD 1535574) in space group R-3c."]}, "run_times": {"this_property": ["HSE06 single point with band energies (24 atoms, 3×3×3 k-mesh, bands at 5 k-points): 32 s on 16 vCPUs (Intel Xeon).", "r²SCAN single point with independent-particle optics (24 atoms, 36 k-points, 188 bands, k·p interpolation between the k-points): 4.0 min on 4 vCPUs (Intel Xeon).", "r²SCAN single point with independent-particle optics (24 atoms, 36 k-points, 1 k-point for the optics, 52 empty bands): 65 s on 4 vCPUs (Intel Xeon).", "Together these used 29 vCPU-minutes."]}}